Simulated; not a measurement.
{"formula": "BaCd2Sb2", "space_group": "P-3m1", "property": "spin–orbit splittings at the band edges", "method": {"name": "r²SCAN with spin–orbit coupling", "program": "dft", "known_error": "In our tests on 11 semiconductors with no atom heavier than tellurium, r²SCAN's split-off energies were typically 5% under the measured ones (in Carrier and Wei, arXiv:cond-mat/0403409), while its gaps are usually too narrow, and its spin splittings have had only one test against measurement (Sakano et al., arXiv:1205.3005)."}, "notes": ["The bands, and so the gap, were made self-consistent with spin–orbit coupling, with no atom moved.", "The crystal has an inversion, which with time reversal keeps every level twofold, so no band's spins are split.", "The ground state's gap with the coupling is from another run, whose band edges were sought in another way.", "Coordinates of k are in the reciprocal axes of the conventional cell.", "The remaining notes are on the crystal's structure and ground state.", "With spin–orbit coupling a gap in r²SCAN+rVV10 is usually too narrow, so it needn't be nearer the real one than the gap without."], "caution": "Some of these results are doubtful; see the notes after them.", "structure": {"cell": {"a": 4.789, "c": 8.084}, "sites": [["Ba", "1a", 0, 0, 0], ["Cd", "2d", "1/3", "2/3", 0.3688], ["Sb", "2d", "1/3", "2/3", 0.7369]], "relaxed_in": "r²SCAN+rVV10", "starting_structure": "a calculated one from the Materials Project"}, "values": {"r²SCAN_gap_without_the_coupling_eV": 0.27, "r²SCAN_gap_with_the_coupling_eV": 0.06, "valence_top_at": "Γ", "conduction_bottom_at": "near k = (0, 0, 0.21)", "valence_spin_splitting_meV": 0, "valence_spin_splitting_coefficient_α_eV_Å": 0, "conduction_spin_splitting_meV": 0, "conduction_spin_splitting_coefficient_α_eV_Å": 0}, "ground_state": {"method": "r²SCAN+rVV10", "program": "dft", "energy_above_hull_meV_per_atom": 0, "magnetic_order": "none"}, "notes_on_the_results": {"notes": ["In so narrow a gap the coupling may have inverted the bands, which this calculation doesn't check.", "Without the coupling, the valence edge at Γ has three levels within 114 meV. With it, the second pair of levels there lies 136 meV lower than the first, and the third 690 meV lower. The closest fit to one threefold level has a split-off energy of 615 meV. That doesn't count as a value, since the coupling may have carried them past the other edge.", "Without the coupling, the conduction edge isn't a threefold level that lies clear of the other bands, so it gets no split-off energy.", "The remaining notes are on the crystal's structure and ground state.", "Learned potentials relaxed some other structures of this formula and put them higher, and DFT didn't calculate them, so one may still be lower.", "In r²SCAN+rVV10, a gap as narrow as this crystal's is often half the real one, or less."]}, "run_times": {"this_property": ["r²SCAN single point, 2 runs (5 atoms): 6 s (75 k-points) and 8 s (288 k-points) on 4 vCPUs (AMD EPYC).", "r²SCAN single point with band energies, 3 runs (5 atoms, 196 k-points): from 7 s (bands at 13 k-points) to 12 s (bands at 125 k-points) on 4 vCPUs (AMD EPYC), summing to 27 s.", "r²SCAN+SOC single point with band energies (5 atoms, 144 k-points, with a search for the band edges over many further k-points): 8 s on 16 vCPUs (AMD EPYC).", "Together these used 4.9 vCPU-minutes."]}}